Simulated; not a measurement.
{"formula": "CsHg2PuCl8", "space_group": "P-1", "property": "effective masses", "method": {"name": "r²SCAN+rVV10 without spin–orbit coupling or phonons, as the bare bands' conductivity masses, averaged over each edge's carriers at 300 K", "program": "The DFT code and BoltzTraP2 26.3.1"}, "notes": ["A carrier's mass is the harmonic mean over directions.", "The distance to the next band is the least at one k-point, among the states within 0.1 eV of the edge.", "A density-of-states mass is that of one band with both spins which would hold as many carriers.", "The moments are held in their order, which a real crystal may have lost at 300 K. Another order, even of nearly the same energy, can halve or double a heavy mass.", "Values are capped at 50 mₑ. A heavier mass is only rough, and the interpolation's noise can make it far too light.", "In reality an actinide's 5f bands are much changed by spin–orbit coupling and by correlation, which are left out, so the figures for any edge that is made of them are only a rough guide.", "Coordinates of k are in the reciprocal axes of the conventional cell.", "The remaining notes are on the crystal's structure and ground state.", "A partly filled 5f shell has several states in r²SCAN, and a calculation can end in one that is up to 0.1 eV per atom above the lowest, with another gap and another ranking of the magnetic orders.", "r²SCAN puts the filled 5f levels of plutonium too high and the empty ones too low, so the real gap may be much wider than r²SCAN's, as it was by 1.5 to 2 eV in our tests of three dioxides.", "The ground state's two gaps alone don't show whether spin–orbit coupling has inverted the bands.", "With spin–orbit coupling a gap in r²SCAN+rVV10 is usually too narrow, unless the bands are inverted, so it needn't be nearer the real one than the gap without.", "r²SCAN+rVV10 can choose the wrong magnetic order, or give one to a crystal that really has none."], "caution": "Some of these results are doubtful; see the notes after them.", "structure": {"cell": {"a": 6.334, "b": 6.897, "c": 9.064, "alpha": 109.08, "beta": 97.4, "gamma": 96.75}, "sites": [["Cs", "1a", 0, 0, 0], ["Hg", "2i", 0.4671, 0.3023, 0.7761], ["Pu", "1g", 0, 0.5, 0.5], ["Cl", "2i", 0.0935, 0.5657, 0.2329], ["Cl", "2i", 0.2177, 0.8788, 0.6693], ["Cl", "2i", 0.3436, 0.281, 0.5103], ["Cl", "2i", 0.46, 0.7327, 0.9711]], "relaxed_in": "r²SCAN+rVV10", "starting_structure": "a calculated one from the Alexandria database"}, "values": {"electron_mass_mₑ": 6.0, "electron_masses_by_direction_mₑ": {"at 27° from the normal to the ac plane": 3.9, "at 14° from [1−10]": 6.7, "at 9° from c": 11}, "electron_density_of_states_mass_mₑ": 3.8, "effective_density_of_conduction_states_at_300_K_per_cm3": 1.8e+20, "conduction_bottom_at": "near k = (0.11, 0.09, −0.01)", "distance_to_the_next_conduction_band_of_its_spin_eV": 0.01, "distance_to_the_conduction_bottom_of_the_other_spin_eV": 0.09, "hole_mass_mₑ": "over 50", "hole_masses_by_direction_mₑ": {"at 7° from the normal to the bc plane": "over 50", "at 7° from [011]": "over 50", "at 12° from [01−1]": "over 50"}, "hole_density_of_states_mass_mₑ": 17, "effective_density_of_valence_states_at_300_K_per_cm3": 1.8e+21, "valence_top_at": "Γ", "distance_to_the_next_valence_band_of_its_spin_eV": 0.16, "distance_to_the_valence_top_of_the_other_spin_eV": 2.15}, "ground_state": {"method": "r²SCAN+rVV10", "program": "dft", "energy_above_hull_meV_per_atom": 86, "magnetic_order": "ferromagnetic", "kind_of_order_is_decided_in_this_method": false}, "notes_on_the_results": {"notes": ["The valence band comes within 0.02 eV of its top at a point near k = (0.11, 0.09, −0.01) too.", "Holes, whose edge lies at Γ: 170 mₑ at 7° from the normal to the bc plane, 580 at 7° from [011] and 3600 at 12° from [01−1], with a harmonic mean of 380. Their band comes within 0.02 eV of that edge at a point near k = (0.11, 0.09, −0.01), where the gap counts as direct. Their density-of-states mass, that of one band with both spins which would hold as many carriers as all their valleys do, is 17.0 mₑ. At the edge's own wavevector, the next band of its spin lies 0.22 eV lower. Among the states within 0.1 eV of the edge, that vertical distance falls to about 0.16 eV. The other spin's edge lies about 2.15 eV lower.", "HSE06 puts the conduction bottom at Γ, so the electrons' masses may differ from these.", "The gap of these bands, 0.92 eV, is well under HSE06's, 2.84, so their edges may be other states than the real ones, or have other shapes.", "The remaining notes are on the crystal's structure and ground state.", "The ground state's moments on plutonium are the spins alone, without the orbital moments that spin–orbit coupling brings. The real moments on plutonium, and their order, may be quite different, or they may vanish.", "The magnetic order is undecided, since the lowest states are too close to rank with confidence."], "on_the_method": {"known_error": "We have no test on magnets or on bands as narrow as its electrons' and holes', whose masses depend strongly on the functional, and whose real carriers often hop as small polarons."}}, "run_times": {"this_property": ["r²SCAN+rVV10 single point with band energies, 5 runs (12 atoms, 120 k-points, spin-polarised): from 78 s (bands at 163 k-points) to 4.3 min (bands at 320 k-points) on 16 vCPUs, summing to 11 min.", "BoltzTraP2, band interpolation and Boltzmann transport (12 atoms, 6 bands, 497 irreducible k-points): 5 s on 4 vCPUs (AMD EPYC).", "Together these used 2.9 vCPU-hours."]}}